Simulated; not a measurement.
{"formula": "Ti2Pd8Zn", "space_group": "C2/m", "property": "plasma frequency and Fermi velocity", "method": {"name": "r²SCAN", "program": "The DFT code and BoltzTraP2 26.3.1", "known_error": "In our tests on 28 metals, its plasma frequencies missed the measured ones by 13% in the median and were mostly too high, most of all in the magnets Fe and FeSn, at 1.7 and 2.6 times the measured."}, "notes": ["BoltzTraP2 interpolated the bands from 7352 irreducible k-points. The sums over the Fermi surface are at 300 K, without spin–orbit coupling. The plasma frequency is Drude's, unscreened. All electrons are taken to have one mean free path λ, which isn't calculated. Correlations that make electrons heavier are left out."], "structure": {"cell": {"a": 13.862, "b": 3.951, "c": 6.228, "beta": 105.97}, "sites": [["Ti", "4i", 0.2816, 0, 0.3357], ["Pd", "4i", 0.0994, 0, 0.4605], ["Pd", "4i", 0.1769, 0, 0.9184], ["Pd", "4i", 0.3506, 0, 0.7922], ["Pd", "4i", 0.4581, 0, 0.2665], ["Zn", "2a", 0, 0, 0]], "relaxed_in": "r²SCAN", "starting_structure": "a calculated one from the Alexandria database"}, "values": {"plasma_frequency_eV": 3.13, "rms_fermi_velocity_1e5_m_per_s": 3.05, "resistivity_times_mean_free_path_1e-16_ohm_m2": 16.8, "lowest_plasma_frequency_eV": 3.01, "highest_plasma_frequency_eV": 3.25, "resistivity_times_mean_free_path_along_best_axis_1e-16_ohm_m2": 15.5, "resistivity_times_mean_free_path_along_worst_axis_1e-16_ohm_m2": 20.0}, "ground_state": {"method": "r²SCAN", "program": "dft", "energy_above_hull_meV_per_atom": 90, "magnetic_order": "none"}, "notes_on_the_results": {"notes": ["The plasma frequency is 3.25 eV at 19° from c, 3.11 along b and 3.01 at 19° from the normal to the bc plane, with a root mean square of 3.13. On their own k-mesh, these sums have 0.60 states per eV and atom at the Fermi level.", "The resistivity times λ is 15.5 × 10⁻¹⁶ Ω m² along b, 15.6 at 20° from c and 20.0 at 10° from [101], with a harmonic mean of 16.8."]}, "run_times": {"this_property": ["r²SCAN single point with band energies, 18 runs (11 atoms, 315 k-points): from 16 s (bands at 320 k-points) to 47 s (bands at 913 k-points) on 16 vCPUs, summing to 10 min.", "BoltzTraP2, band interpolation and Boltzmann transport, 4 runs (11 atoms, 6 bands): from 3 s (384 irreducible k-points) to 45 s (2,740 irreducible k-points) on 4 vCPUs (AMD EPYC), summing to 60 s.", "BoltzTraP2, band interpolation and Boltzmann transport (11 atoms, 6 bands, 7,352 irreducible k-points): 1.9 min on 32 vCPUs (AMD EPYC).", "Together these used 3.9 vCPU-hours."]}}